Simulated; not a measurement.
{"subject": "2H-WSe₂ with Nb on 2% of the W sites (3.2×10²⁰ cm⁻³)", "series": ["Dopants on 2% of the W sites of 2H-WSe₂ (3.2×10²⁰ cm⁻³)", "Nb on W in 2H-WSe₂"], "host": {"name": "2H-WSe₂", "space_group": "P6_3/mmc", "conventional_vectors_ang": {"a": [3.3, 0.0, 0.0], "b": [-1.65, 2.858, 0.0], "c": [0.0, 0.0, 13.151]}, "about": "Its lattice was relaxed beforehand in our DFT code, with r²SCAN+rVV10. It's the bulk layered crystal, and not a monolayer. Where the cell has several layers, only one holds a dopant.", "conduction_edge_at": "0.54 of the way from Γ to K", "valence_edge_at": "Γ"}, "cell": {"about": "One neutral dopant in a periodic cell with the undoped lattice, so the dopants form an ordered array, all of them substitutional, with no pairs, clusters or compensating defects. It doesn't show whether so much can be dissolved, or how much of it would be active in a real sample. In particular, one neutral dopant can't form a negative DX centre by taking another's electron.", "formula": "W49Se100Nb", "nearest_dopants_apart_ang": 13.2, "vectors_ang": [[0.0, 0.0, 13.151], [16.5, 0.0, 0.0], [8.25, 14.29, 0.0]]}, "structure": {"method": "r²SCAN+rVV10 in VASP 6.6.1 (our patched build), on a k-mesh of 3×3×3, through Γ, with our own optimiser. PBEsol first relaxed 6 starts with no symmetry in a cell of 72 atoms: the dopant on its site, with its neighbours moved out or in, with a bond broken in either of two ways, and shaken. r²SCAN+rVV10 then relaxed the lowest few there, each with the symmetry that it nearly had, and the best once more with no symmetry and a bond stretched. The lowest, and up to three others that might be lower at this concentration, were then relaxed in this cell. A form with less symmetry is taken only if it's lower by about 0.03 eV. In r²SCAN+rVV10, a dopant whose valence differs from the replaced atom's began with a moment, and unless one is given lost it, or was lower without it. A hybrid's own relaxation, which wasn't run, might trap a carrier that this leaves free.", "site": "W site, beside 6 Se", "point_group": "-6m2", "keeps_the_site's_symmetry": true, "dopant's_move_ang": 0.0, "bonds_ang": ["Se 2.571", "Se 2.571", "Se 2.571", "Se 2.571", "Se 2.571", "Se 2.571"], "the_replaced_atom's_bonds_ang": ["Se 2.533", "Se 2.533", "Se 2.533", "Se 2.533", "Se 2.533", "Se 2.533"], "atoms_near_the_dopant_ang": ["Nb 0.000 0.000 0.000", "Se -1.682 -0.971 1.684", "Se -1.682 -0.971 -1.683", "Se 0.000 1.942 1.684", "Se 0.000 1.942 -1.683", "Se 1.682 -0.971 1.684", "Se 1.682 -0.971 -1.683", "W 1.651 2.875 0.000", "W -1.664 -2.867 0.000", "W 3.315 -0.008 0.000", "W 1.664 -2.867 0.000", "W -3.315 -0.008 0.000", "W -1.651 2.875 0.000", "Se 3.298 1.904 1.662", "Se 3.298 1.904 -1.662", "Se 0.000 -3.808 1.662", "Se 0.000 -3.808 -1.662", "Se -3.297 1.904 1.662", "Se -3.297 1.904 -1.662"]}, "lattice_strain": {"no_result": "It's left out, as this cell's k-mesh is too coarse. "}, "bands": {"method": "Each method is a self-consistent run in VASP 6.6.1 (our patched build) on the structure above, with a Gaussian smearing of 0.08 eV and no spin–orbit coupling. Our own script unfolds its orbitals by projecting them on the host's Bloch states. A doped cell's band edge is where most of the weight of the host's edge state has gone, so the dopant's own states may lie in the gap beyond it. Where the dopant splits degenerate states, an edge or valley is the mean of those that fold onto one k-point of the cell. Changes are from the same cell with no dopant, and an edge's own shift is against the mean potential at the cores of the host's atoms beyond the dopant's neighbours. A share on an atom is that of the weight within all the atoms' spheres. Carriers count as free where over half of their orbital (or 35%, if that gives a whole number of them) lies on the host's few states nearest the edge, or nearly all on its nearest dozen, and the edge itself holds some. Two filled orbitals that share one such state evenly count as one. The plane waves reach 330 eV, with the PAW files Nb_sv, Se_GW and W_sv. The undoped host's Fermi surface for that many carriers comes from fine k-meshes of its primitive cell, in the same method, at 0 K, and gives the rigid bands' values. The unfolded band's shift and slope at 4 pairs of k-points then give the values with the dopant, and those with the same carriers in a uniform background in its place. Those points lie away from the array's Bragg planes, on HSE06's surface for the nearest of 0.5, 1, 2 or 3 carriers in the cell. An ordered array also slows an orbital just by mixing in the host's states that it folds nearby, as a random alloy wouldn't. So the slope is divided by that which the same mixture of up to 14 of the nearest would have in the rigid bands. The Fermi level and the edges keep the array's repulsion between those states, except among nearly level ones, whose mean is taken. The optical mass is ne²/ε₀ωp², with ωp unscreened, so a measured plasma edge lies lower by about √ε∞. It has no enhancement by phonons. None of these functionals has the carriers' dynamical screening, which narrows a real doped crystal's gap, and only the hybrid has part of their exchange. The array folds host states near the valence edge onto each other, and the dopant's self-consistent potential mixes them. The scattering potential is the root-mean-square matrix element between those that first become nearly level, about 0.22 eV from the edge and 1.16 Å⁻¹ apart, times the cell's volume. Where a second band is nearly level at the same wavevector, the mean includes the element with it too, which may be zero by symmetry. In the Born approximation the rate of scattering between them goes as its square. It isn't a mobility, and says nothing of scattering between other states. It's left out where the dopant mixes them strongly with further levels.", "known_error": "The masses missed our check against measured plasma energies: for 10 pairs of host and dopant, HSE06's median error was 32%, and the meta-GGAs' 19 to 34%. In HSE06, Mo in In₂O₃ got no mass, and counts as a miss. P in Ge was within 1%, Sn in In₂O₃ about 10% too light, C in GaAs 45% too heavy, and Nb in SrTiO₃ 65% too light. Two labs' masses for Al in ZnO themselves differ by a factor of 1.8. The rise of the absorption edge, or of the Fermi level over the valence edge, missed our check: for 10 donors in oxides and GaN, HSE06's was always above the measured one, by a median of 0.24 eV, or 82%, and the meta-GGAs' by 0.23 to 0.29 eV. It had the right order in 39 of the 41 pairs of one lab's samples that differ by over 0.05 eV. The gap's narrowing by carriers missed our check: for Si in β-Ga₂O₃ and Zn in GaAs, HSE06 gave only about 12% of that inferred from measurements, and the meta-GGAs about 5%. In our tests on F in ZnO and Al in Si, a cutoff of 620 eV with finer grids moved the meta-GGAs' change of gap, Fermi level and mass by at most 1%. For Al in 54 atoms of Si, a finer k-mesh moved HSE06's by 3%, 1% and under 1%. The array's shape matters. For 147 dopants in two shapes of cell, scaled to one concentration, r²SCAN's change of gap differed by a median of 0.012 eV (28% of it), and for one in ten by over 0.04 eV, or more than its own size. Between two shapes of cell, for 120 donors and acceptors in r²SCAN, the dopant's effect on the Fermi level differed by a median of 0.006 eV (2% of its depth), and for one in ten by over 0.04 eV (9%). Its effect on the mass differed by under 4% of the mass for nine in ten. ", "r²SCAN, a meta-GGA": {"k_mesh": "3×3×3, through Γ", "spin": "It was run without spin.", "outcome": "Each dopant gives 1 free hole to the host's valence band, or 3.2×10²⁰ cm⁻³.", "undoped_gap_eV": 1.136, "gap_change_eV": -0.023, "conduction_edge": {"shift_eV": 0.017, "weight_kept_percent": 99, "on_the_dopant_percent": 0.5}, "valence_edge": {"shift_eV": 0.04, "weight_kept_percent": 97, "on_the_dopant_percent": 2.7}, "next_valleys": [{"band": "conduction", "at": "0.25 of the way from K to H", "from_the_edge_when_undoped_eV": 0.255, "change_eV": 0.0}, {"band": "valence", "at": "K", "from_the_edge_when_undoped_eV": 0.225, "change_eV": -0.023}], "free_holes": {"with_the_dopant": {"fermi_level_below_the_valence_edge_eV": 0.179, "fermi_level_below_the_conduction_edge_eV": 1.293, "optical_mass_in_electron_masses": 0.878, "unscreened_plasma_energy_eV": 0.712}, "undoped_in_a_uniform_background": {"gap_change_eV": 0.005, "fermi_level_below_the_valence_edge_eV": 0.199, "optical_mass_in_electron_masses": 0.854, "unscreened_plasma_energy_eV": 0.721}, "undoped_with_rigid_bands": {"fermi_level_below_the_valence_edge_eV": 0.2, "optical_mass_in_electron_masses": 0.851, "optical_mass_by_axis": {"across c": 0.811, "along c": 0.945}, "unscreened_plasma_energy_eV": 0.723, "states_at_the_fermi_level_per_eV_cm3": 2.5e+21}, "rigid_bands'_change_with_spin_orbit_coupling": {"fermi_level's_depth_eV": -0.033, "optical_mass_percent": -13}}, "band_at_the_fermi_surface": {"slope_over_the_undoped_band's": 0.97, "at_each_pair_of_k_points": [0.97, 0.97, 0.97, 0.97], "with_only_the_seven_nearest_put_down_to_the_array": 0.94, "with_the_array's_own_slowing": 0.78, "weight_kept_percent": 84, "on_the_dopant_percent": 5.1, "mostly_in_its_shell": "d", "on_the_replaced_atom_when_undoped_percent": 1.4}, "scattering_potential_for_holes_eV_ang3": 17.0}, "TASK, a meta-GGA made for band gaps": {"k_mesh": "3×3×3, through Γ", "spin": "It was run without spin.", "outcome": "Each dopant gives 1 free hole to the host's valence band, or 3.2×10²⁰ cm⁻³.", "undoped_gap_eV": 1.395, "gap_change_eV": -0.03, "conduction_edge": {"shift_eV": 0.016, "weight_kept_percent": 99, "on_the_dopant_percent": 0.5}, "valence_edge": {"shift_eV": 0.046, "weight_kept_percent": 97, "on_the_dopant_percent": 2.9}, "next_valleys": [{"band": "conduction", "at": "0.25 of the way from K to H", "from_the_edge_when_undoped_eV": 0.186, "change_eV": 0.001}, {"band": "valence", "at": "K", "from_the_edge_when_undoped_eV": 0.222, "change_eV": -0.022}], "free_holes": {"with_the_dopant": {"fermi_level_below_the_valence_edge_eV": 0.186, "fermi_level_below_the_conduction_edge_eV": 1.551, "optical_mass_in_electron_masses": 0.836, "unscreened_plasma_energy_eV": 0.73}, "undoped_in_a_uniform_background": {"gap_change_eV": 0.002, "fermi_level_below_the_valence_edge_eV": 0.21, "optical_mass_in_electron_masses": 0.816, "unscreened_plasma_energy_eV": 0.738}, "undoped_with_rigid_bands": {"fermi_level_below_the_valence_edge_eV": 0.21, "optical_mass_in_electron_masses": 0.815, "optical_mass_by_axis": {"across c": 0.777, "along c": 0.902}, "unscreened_plasma_energy_eV": 0.739, "states_at_the_fermi_level_per_eV_cm3": 2.4e+21}}, "band_at_the_fermi_surface": {"slope_over_the_undoped_band's": 0.98, "at_each_pair_of_k_points": [0.97, 0.98, 0.98, 0.97], "with_only_the_seven_nearest_put_down_to_the_array": 0.94, "with_the_array's_own_slowing": 0.76, "weight_kept_percent": 82, "on_the_dopant_percent": 5.4, "mostly_in_its_shell": "d", "on_the_replaced_atom_when_undoped_percent": 1.4}, "scattering_potential_for_holes_eV_ang3": 19.0}, "LAK, a meta-GGA made for gaps and bonding": {"k_mesh": "3×3×3, through Γ", "spin": "It was run without spin.", "outcome": "Each dopant gives 1 free hole to the host's valence band, or 3.2×10²⁰ cm⁻³.", "undoped_gap_eV": 1.201, "gap_change_eV": -0.026, "conduction_edge": {"shift_eV": 0.018, "weight_kept_percent": 99, "on_the_dopant_percent": 0.5}, "valence_edge": {"shift_eV": 0.044, "weight_kept_percent": 97, "on_the_dopant_percent": 2.7}, "next_valleys": [{"band": "conduction", "at": "0.25 of the way from K to H", "from_the_edge_when_undoped_eV": 0.26, "change_eV": 0.0}, {"band": "valence", "at": "K", "from_the_edge_when_undoped_eV": 0.223, "change_eV": -0.017}], "free_holes": {"with_the_dopant": {"fermi_level_below_the_valence_edge_eV": 0.186, "fermi_level_below_the_conduction_edge_eV": 1.361, "optical_mass_in_electron_masses": 0.85, "unscreened_plasma_energy_eV": 0.723}, "undoped_in_a_uniform_background": {"gap_change_eV": 0.001, "fermi_level_below_the_valence_edge_eV": 0.207, "optical_mass_in_electron_masses": 0.827, "unscreened_plasma_energy_eV": 0.733}, "undoped_with_rigid_bands": {"fermi_level_below_the_valence_edge_eV": 0.207, "optical_mass_in_electron_masses": 0.827, "optical_mass_by_axis": {"across c": 0.801, "along c": 0.882}, "unscreened_plasma_energy_eV": 0.734, "states_at_the_fermi_level_per_eV_cm3": 2.4e+21}}, "band_at_the_fermi_surface": {"slope_over_the_undoped_band's": 0.97, "at_each_pair_of_k_points": [0.97, 0.97, 0.97, 0.97], "with_only_the_seven_nearest_put_down_to_the_array": 0.94, "with_the_array's_own_slowing": 0.79, "weight_kept_percent": 84, "on_the_dopant_percent": 5.1, "mostly_in_its_shell": "d", "on_the_replaced_atom_when_undoped_percent": 1.4}, "scattering_potential_for_holes_eV_ang3": 17.0}, "no_result": {"HSE06": "It wasn't run in this cell."}, "agreement": "The methods agree on the number of free carriers. At the undoped lattice the gap narrows in r²SCAN, TASK and LAK. Against the rigid bands', the optical mass changes by no more than 8% in r²SCAN, TASK and LAK."}, "run_times": ["PBEsol relaxation of a doped cell in VASP, 6 runs (72 atoms): 431 to 1,219 s each on 16 vCPUs (AMD EPYC).", "r²SCAN+rVV10 relaxation of a doped cell in VASP, 3 runs (72 to 150 atoms): 809 to 3,909 s each on 32 vCPUs (AMD EPYC, Intel Xeon).", "r²SCAN bands of the doped cell in VASP (150 atoms): 3,553 s on 32 vCPUs (AMD EPYC).", "r²SCAN bands of the undoped cell in VASP (150 atoms): 2,449 s on 32 vCPUs (Intel Xeon).", "r²SCAN bands of the undoped cell with carriers in a uniform background in VASP (150 atoms): 2,954 s on 32 vCPUs (AMD EPYC).", "TASK bands of the doped cell in VASP (150 atoms): 2,777 s on 32 vCPUs (Intel Xeon).", "TASK bands of the undoped cell in VASP (150 atoms): 2,541 s on 32 vCPUs (AMD EPYC).", "TASK bands of the undoped cell with carriers in a uniform background in VASP (150 atoms): 3,288 s on 32 vCPUs (Intel Xeon).", "LAK bands of the doped cell in VASP (150 atoms): 3,461 s on 32 vCPUs (AMD EPYC).", "LAK bands of the undoped cell in VASP (150 atoms): 2,199 s on 32 vCPUs (Intel Xeon).", "LAK bands of the undoped cell with carriers in a uniform background in VASP (150 atoms): 2,457 s on 32 vCPUs (AMD EPYC).", "r²SCAN+rVV10 stress of the doped cell in VASP (150 atoms): 2,763 s on 32 vCPUs (AMD EPYC).", "r²SCAN+rVV10 stress of the undoped cell in VASP (150 atoms): 2,980 s on 32 vCPUs (AMD EPYC)."]}